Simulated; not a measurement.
{"formula": "CrMn2B6", "space_group": "Immm", "property": "optical response and colour of a metal", "method": {"name": "r²SCAN", "program": "dft", "known_error": "In our tests on 21 metals, its reflectance near 633 nm missed the measured one by 4 percentage points in the median, but by 19 to 28 in copper, TiN and AuAl₂, and in an earlier test by 38 in VN."}, "notes": ["The spectrum is that of independent particles, without local fields or spin–orbit coupling. The free electrons' damping isn't calculated, but taken as 0.1 eV. The transitions between bands are smeared by 0.1 eV, and their lifetimes, which would smooth peaks and dips, are left out.", "A reflectance is a flat surface's at normal incidence, and the colour is that of its mirror reflection in daylight. They and ε are means over polarisations. The film is free-standing and has that mean ε, and the sunlight is AM1.5G. The sphere is far smaller than the wavelength, and a value for a range is a mean over photon energy. The dip is the lowest clear local minimum from 390 to 750 nm, and its place is only rough.", "The lowest plasmon is taken as the first energy at which ε₁ rises through zero with an ε₂ under 2, or under 5 if that zero is sharp.", "The remaining notes are on the crystal's structure and ground state.", "r²SCAN puts the magnetic metals Cr, Fe and Co too low in energy beside many of their compounds, so one that has been made can seem unstable, most of all where that element is among its competing phases."], "structure": {"cell": {"a": 2.766, "b": 4.92, "c": 9.7}, "sites": [["Cr", "2a", 0, 0, 0], ["Mn", "4j", 0.5, 0, 0.369], ["B", "4h", 0, 0.1792, 0.5], ["B", "8l", 0, 0.3195, 0.3222]], "relaxed_in": "r²SCAN", "starting_structure": "a calculated one from the Alexandria database"}, "values": {"unscreened_plasma_energy_of_free_electrons_eV": 1.82, "least_unscreened_plasma_energy_over_polarisations_eV": 1.5, "polarisation_of_plasmon_and_onset": "along a", "lowest_plasmon_eV": null, "interband_onset_eV": null, "reflectance_percent": {"450 nm": 47, "550 nm": 49, "633 nm": 51, "650 nm": 52}, "permittivity_at_633_nm": {"ε1": 14, "ε2": 22}, "dip_in_reflectance": {"wavelength_nm": 460, "reflectance_percent": 47}, "interband_ε2": {"0.5 eV": 26, "0.75 eV": 14, "1 eV": 12, "1.25 eV": 16, "1.5 eV": 18, "2 eV": 21, "3 eV": 19, "5 eV": 15}, "colour_CIELAB": {"L*": 76, "a*": 0, "b*": 2, "C*": 2}, "sunlight_absorbed_by_an_opaque_piece_percent": 51, "daylight_through_a_10_nm_film_percent": 20, "width_of_hyperbolic_range_eV": 0.0, "absorption_of_a_small_sphere_in_water_um2_per_um3": {"400 to 700 nm": 8.0, "700 to 1350 nm": 2.4}, "mean_interband_ε2_from_800_to_2500_nm": 16}, "ground_state": {"method": "r²SCAN", "program": "dft", "energy_above_hull_meV_per_atom": 131, "magnetic_order": "none"}, "notes_on_the_results": {"notes": ["The free electrons' plasma energy is 1.82 eV (2.2 along a, 1.7 along b and 1.5 along c). The plasmon is given for light polarised along a, where the crystal conducts best. That polarisation's ε₁ first rises through zero at 0.28 eV, but with an ε₂ of 57 that is too damped to count as a plasmon. That polarisation has no plasmon up to 24 eV.", "Up to 8 eV, the mean ε₂ of the transitions between bands has local peaks of 25 at 1.8 eV, 23 at 3.3 eV and 17 at 5.2 eV. For light polarised along a, the ε₂ of the transitions between bands is already over 1 at 0.3 eV, the lowest energy that is looked at, so no onset is given.", "At 633 nm, depending on the polarisation, it reflects 46% along a, 53% along b and 55% along c, a contrast of 9 points.", "The absorption of a small sphere of it in water has no strong, clear peak between 0.5 and 5 eV, but rises to 30 μm² per μm³ by 5 eV. The sphere's plasmon needs ε₁ near −3.5 and a small ε₂.", "From 6.87 eV to 8 eV, the highest that is looked at, ε₁ is negative for one polarisation and positive for another, and that is the widest of several such stretches. But to count as hyperbolic it has to be larger in size than ε₂ in both, and no such range is 0.05 eV wide. Within that stretch it comes nearest at 7.80 eV, where ε is −2.4 + 9.4i along a, 1.9 + 7.5i along b and −0.68 + 7.4i along c."]}, "run_times": {"this_property": ["r²SCAN single point with independent-particle optics (9 atoms, 1,024 k-points, 73 bands, k·p interpolation between the k-points): 97 s on 4 vCPUs (Intel Xeon)."]}}